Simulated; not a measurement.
{"material": "amorphous Hf₆₃La₃₇ oxide", "family": "amorphous high-κ oxides", "design": {"base": "Hf", "second": "La", "second_percent": 37, "third": null, "third_percent": 0, "fourth": null, "fourth_percent": 0, "nitrogen": 0}, "nominal_atomic_percent": {"Hf": 22.38, "La": 13.14, "O": 64.48}, "method": "One cell of this glass, which learned potentials quenched from the melt and DFT then relaxed. One cell's values scatter about the glass's. Springs kept the hot anions from pairing. So fast a quench leaves more disorder than a real glass has, and the composition may really crystallise or unmix. VASP then calculated the cells in r²SCAN+rVV10 at one k-point, without spin. A cell counts as relaxed if no force is over 0.15 eV/Å. A learned potential proposes how the ions follow a strain or a field, and directions in which it slides are pinned. That can leave one cell's modulus a fifth too high. The moduli are Voigt's averages, an upper bound. Neighbours are counted within 1.32 times the cation's usual distance to its three nearest anions, and their means are over the cations. The mean bond length averages each kind of bond's median. The formation energy is from the elements' crystals and molecules, whose runs had their own cutoff and k-meshes, with no correction. The electrons' responses are plain r²SCAN's. The spectrum is of independent electrons on a finer mesh, with the empty bands raised by HSE06's shift. Tauc's line is fitted where α is 30,000 to 200,000 per cm, and no gap is given where it ends well below the cells' lowest transitions. The index is at 633 nm, from ε∞ in a finite field, with that spectrum's dispersion.", "check_against_measurements": {"summary": "Against measurements on dense films and bulk glasses of oxides and oxynitrides, this method's mean error, and its root-mean-square error in a change, were: density 1% low and 5% (45 cases); Young's modulus 18% low and 21% (29 cases); index 1% high and 3% (34 cases); dielectric constant κ 3% low and 37% (76 cases); Tauc gap 13% low and 23% (31 cases, and 1 with no value). Over amorphous materials of all sorts, they were 1% high and 2% for 50 bond lengths, and 1% high and 13% for 53 coordination numbers. No formation energy or thermal conductivity was compared.", "properties": {"density": {"bar": "met", "least_change_taken_as_resolved": "12%"}, "Young's modulus": {"bar": "missed, with an error in a change of 21% (23% among films), against a bar of 11% and 64% for predicting no change", "least_change_taken_as_resolved": "26%"}, "refractive index": {"bar": "missed, with an error in a change of 4.1% among films, against a bar of 3.5% and 19% for predicting no change", "least_change_taken_as_resolved": "7%"}, "dielectric constant κ": {"bar": "missed, with an error in a change of 37% (45% among films), against a bar of 15% and 90% for predicting no change", "least_change_taken_as_resolved": "57%"}, "Tauc gap": {"bar": "missed, with an error in a change of 23%, against a bar of 9% and 39% for predicting no change", "least_change_taken_as_resolved": "26%"}, "mean bond length": {"bar": "missed, with an error in a change of 2.7% among films, against a bar of 2% and 22% for predicting no change", "least_change_taken_as_resolved": "4%"}, "mean coordination number": {"bar": "missed, with an error in a change of 13% (15% among films), against a bar of 10% and 69% for predicting no change", "least_change_taken_as_resolved": "17%"}}}, "known_limit": "In the comparison with measurements, five of nine films with much La or Zr had a calculated κ of 1.6 to 1.8 times the measured one, though two of LaLuO₃ had a third too little. So a rise in κ that comes from adding either may not be real.", "atoms_in_the_cell": {"Hf": 22, "La": 12, "O": 62}, "density_g_per_cm3": 8.007, "youngs_modulus_gpa": 114.897, "mean_coordination": 6.559, "mean_bond_length_angstrom": 2.247, "formation_energy_ev_per_atom": -3.766, "static_dielectric_constant": 23.448, "refractive_index": 2.05, "tauc_gap_ev": 5.553, "bulk_modulus_gpa": 105.41, "shear_modulus_gpa": 43.576, "electronic_dielectric_constant": 4.086, "hse06_gap_between_levels_at_gamma_ev": 5.032, "failures": [], "structure_from_the_learned_potential": {"cubic_cell_side_angstrom": 11.137, "positions_angstrom": {"Hf": [[4.875, 3.172, 4.238], [3.02, 2.177, 0.889], [1.069, 10.36, 3.947], [4.08, 9.902, 2.617], [9.545, 2.848, 4.402], [6.817, 0.691, 4.497], [2.065, 4.312, 3.399], [8.957, 4.897, 10.503], [7.171, 10.138, 8.064], [8.183, 5.435, 2.765], [6.924, 2.791, 1.5], [7.019, 8.111, 0.094], [9.231, 10.977, 1.882], [7.005, 5.725, 6.128], [9.778, 7.274, 8.509], [2.727, 7.59, 4.534], [1.463, 1.711, 5.873], [4.385, 7.657, 8.5], [5.0, 6.048, 2.543], [3.119, 2.038, 8.762], [10.948, 2.864, 1.577], [9.783, 10.442, 9.483]], "La": [[1.171, 9.279, 7.319], [4.441, 10.534, 6.314], [10.393, 2.532, 8.498], [1.67, 10.029, 10.938], [10.571, 6.357, 5.244], [5.622, 0.176, 10.941], [10.598, 7.843, 1.657], [6.776, 2.306, 7.507], [5.13, 4.715, 10.238], [1.66, 5.612, 10.643], [7.211, 8.622, 3.48], [3.576, 4.908, 6.84]], "O": [[8.556, 0.715, 8.57], [10.591, 9.831, 2.914], [7.218, 4.452, 0.336], [10.169, 3.244, 10.91], [3.029, 9.677, 4.58], [2.93, 3.387, 10.374], [1.46, 4.073, 1.44], [7.391, 9.777, 10.114], [9.582, 5.652, 1.265], [1.301, 7.649, 0.347], [6.036, 1.911, 3.093], [6.939, 10.904, 6.266], [8.938, 9.157, 7.992], [3.009, 9.076, 8.863], [8.294, 3.815, 8.806], [10.595, 5.625, 9.478], [3.242, 7.391, 6.428], [8.696, 4.731, 4.74], [8.696, 6.494, 6.929], [2.095, 9.664, 2.177], [5.303, 2.525, 0.295], [5.466, 7.382, 10.157], [6.813, 6.804, 1.806], [3.591, 3.139, 2.625], [2.77, 0.751, 7.166], [2.739, 3.33, 5.17], [7.995, 2.084, 5.375], [5.594, 6.116, 7.492], [0.114, 3.77, 3.606], [8.413, 8.999, 1.433], [5.676, 0.459, 8.549], [3.86, 5.365, 4.141], [0.537, 10.991, 5.853], [4.234, 7.834, 3.131], [8.368, 6.939, 10.143], [3.193, 0.754, 10.3], [5.862, 4.069, 5.827], [10.732, 2.582, 6.043], [1.805, 1.101, 4.015], [1.424, 6.198, 3.735], [5.697, 8.892, 7.565], [3.975, 0.453, 1.584], [0.201, 0.34, 8.917], [4.654, 3.219, 8.274], [5.498, 10.272, 4.056], [1.135, 1.486, 0.987], [10.366, 10.487, 0.259], [7.761, 1.042, 0.959], [3.32, 5.932, 8.979], [11.013, 8.79, 9.348], [8.141, 10.737, 3.561], [1.623, 3.005, 7.838], [0.17, 7.165, 7.218], [6.556, 6.607, 4.475], [0.883, 8.418, 4.9], [10.118, 1.44, 2.873], [9.183, 7.078, 3.515], [6.212, 4.392, 2.91], [5.101, 1.574, 5.482], [3.998, 5.583, 0.966], [5.583, 9.33, 1.259], [8.727, 3.445, 2.447]]}}, "structure_relaxed_by_dft": {"cubic_cell_side_angstrom": 11.095, "positions_angstrom": {"Hf": [[4.836, 3.121, 4.25], [2.999, 2.182, 0.893], [1.086, 10.365, 3.912], [4.1, 9.85, 2.612], [9.493, 2.796, 4.379], [6.796, 0.653, 4.482], [2.041, 4.302, 3.366], [8.905, 4.919, 10.485], [7.148, 10.064, 8.048], [8.144, 5.408, 2.754], [6.879, 2.784, 1.515], [7.049, 8.097, 0.124], [9.165, 10.88, 1.821], [6.994, 5.668, 6.132], [9.78, 7.271, 8.479], [2.714, 7.539, 4.468], [1.449, 1.727, 5.869], [4.401, 7.622, 8.491], [4.962, 6.004, 2.53], [3.064, 2.03, 8.735], [10.881, 2.832, 1.578], [9.808, 10.5, 9.338]], "La": [[1.239, 9.191, 7.216], [4.432, 10.461, 6.33], [10.343, 2.659, 8.461], [1.616, 10.035, 10.922], [10.526, 6.19, 5.281], [5.587, 0.187, 10.903], [10.827, 7.706, 1.973], [6.731, 2.253, 7.483], [5.134, 4.708, 10.163], [1.622, 5.561, 10.575], [7.207, 8.558, 3.506], [3.56, 4.892, 6.826]], "O": [[8.512, 0.753, 8.492], [10.616, 9.857, 2.808], [7.185, 4.488, 0.403], [10.113, 3.249, 10.874], [3.003, 9.636, 4.577], [2.876, 3.378, 10.323], [1.449, 4.021, 1.421], [7.375, 9.751, 10.095], [9.566, 5.649, 1.285], [1.221, 7.609, 0.287], [6.001, 1.88, 3.095], [6.901, 10.858, 6.264], [8.928, 9.131, 7.93], [3.07, 9.099, 8.764], [8.158, 3.842, 8.809], [10.54, 5.529, 9.367], [3.203, 7.373, 6.384], [8.608, 4.67, 4.756], [8.69, 6.472, 6.922], [2.108, 9.537, 2.172], [5.264, 2.533, 0.303], [5.475, 7.362, 10.147], [6.775, 6.783, 1.829], [3.59, 3.162, 2.61], [2.756, 0.76, 7.13], [2.73, 3.328, 5.142], [7.959, 2.048, 5.365], [5.586, 6.041, 7.533], [0.089, 3.775, 3.601], [8.455, 8.916, 1.454], [5.63, 0.399, 8.528], [3.754, 5.417, 4.129], [0.54, 10.953, 5.808], [4.227, 7.803, 3.092], [8.371, 6.932, 10.085], [3.165, 0.754, 10.284], [5.799, 4.053, 5.803], [10.687, 2.628, 6.024], [1.794, 1.152, 3.984], [1.355, 6.209, 3.577], [5.723, 8.793, 7.497], [3.928, 0.445, 1.598], [0.244, 0.52, 8.837], [4.62, 3.179, 8.253], [5.49, 10.191, 4.067], [1.124, 1.448, 1.015], [10.294, 10.592, 0.156], [7.693, 1.036, 0.957], [3.289, 5.934, 8.958], [11.041, 8.841, 9.22], [8.129, 10.665, 3.551], [1.643, 3.083, 7.756], [0.215, 7.08, 7.191], [6.483, 6.579, 4.521], [0.837, 8.36, 4.782], [10.047, 1.416, 2.863], [9.142, 7.004, 3.604], [6.174, 4.369, 2.931], [5.076, 1.534, 5.476], [3.971, 5.555, 0.942], [5.609, 9.314, 1.271], [8.691, 3.42, 2.437]]}}, "run_times": ["melt and quench on the learned potential PET-MAD-S 1.6 (with VASP's single points, to correct its pressure), 4 runs (96 to 104 atoms): 7,041 to 9,877 s each on 4 vCPUs (AMD EPYC).", "r²SCAN+rVV10 relaxation in VASP, 6 runs (96 to 104 atoms): 452 to 1,017 s each on 16 vCPUs (AMD EPYC, Intel Xeon).", "r²SCAN response to a field in VASP, 4 runs (96 to 104 atoms): 1,538 to 3,957 s each on 16 vCPUs (AMD EPYC, Intel Xeon).", "r²SCAN+rVV10 force constants in VASP, 4 runs (96 to 104 atoms): 1,028 to 1,432 s each on 16 vCPUs (AMD EPYC, Intel Xeon).", "r²SCAN+rVV10 elastic constants in VASP, 6 runs (96 to 104 atoms): 1,562 to 4,080 s each on 16 vCPUs (AMD EPYC, Intel Xeon).", "HSE06 levels in VASP, 4 runs (96 to 104 atoms): 361 to 638 s each on 16 vCPUs (AMD EPYC, Intel Xeon).", "r²SCAN optical spectrum in VASP, 4 runs (96 to 104 atoms): 696 to 1,396 s each on 16 vCPUs (AMD EPYC, Intel Xeon).", "melt and quench on the learned potential PET-MAD-S 1.6, 2 runs (96 to 104 atoms): 5,240 to 7,684 s each on 4 vCPUs (AMD EPYC).", "r²SCAN response to a field in VASP (again, by damped steps, as the Born charges had missed their sum rule) (96 atoms): 2,669 s on 16 vCPUs (AMD EPYC)."]}